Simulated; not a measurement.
{"formula": "DyNi4As2", "space_group": "P4_2/mnm", "property": "electron–phonon coupling and superconductivity", "method": {"name": "Harmonic phonons and their coupling to the electrons by linear response in r²SCAN, without spin–orbit coupling, and then the isotropic Eliashberg equations, with an assumed μ* of 0.13, the conventional value (arXiv:cond-mat/9604124), which we take at the phonons' root mean square energy", "program": "our DFT code", "known_error": "In our tests on 39 superconductors it gave 0.3 to 5.5 times the measured transition temperature, and typically 1.3 times, on 20 its λ was typically 1.5 times the value inferred from experiment, and a few metals that hardly superconduct, or don't, got transitions of up to 12 K, but no crystal in those tests has 4f moments."}, "notes": ["The mesh of phonons stands for a supercell 13 Å wide. The electrons' smearing of 0.4 eV, with which the phonons were calculated, can hide a weak charge-density wave. For the sums over the Fermi surface, the phonons and their coupling were interpolated onto a much denser mesh.", "With an eighth of the points on the mesh for the Fermi surface, λ comes out within 1%. The full mesh's density of states is within 3% of the converged one. The phonons' own mesh wasn't refined. At q = (0.5, 0, 0) and q = (0.5, 0, 0.5) in the reciprocal axes of the cell that is given, where a distortion would double the primitive cell, the phonons are merely interpolated, so an instability there could be missed.", "The 4f moments of Dy, which would break the pairs and could remove any transition, are left out.", "A transition temperature of zero means that none was found down to 0.1 K.", "The remaining notes are on the crystal's structure and ground state.", "Dy is calculated as trivalent, with its 4f electrons held in the core, so their moment and levels are left out. Its PAW file is pslibrary's, regenerated with an added f projector that was set by agreement with VASP."], "caution": "Some of these results are doubtful; see the notes after them.", "structure": {"cell": {"a": 7.201, "c": 3.73}, "sites": [["Dy", "2a", 0, 0, 0], ["Ni", "8i", 0.1538, 0.5876, 0], ["As", "4f", 0.2816, 0.2816, 0]], "relaxed_in": "r²SCAN", "starting_structure": "a calculated one from the Materials Project"}, "values": {"electron_phonon_coupling_lambda": 0.26, "lambda_by_the_element_that_moves": {"Dy": 0.04, "Ni": 0.15, "As": 0.06}, "three_lowest_branches_share_of_lambda_percent": 11, "most_strongly_coupled_share_of_the_zone_that_gives_half_of_lambda_percent": 45, "superconducting_temperature_without_4f_moments_K": 0.0, "superconducting_temperature_at_other_mu_star_without_4f_moments_K": {"0.10": 0, "0.16": 0}, "superconducting_temperature_anisotropic_without_4f_moments_K": 0.0, "sommerfeld_coefficient_with_phonon_enhancement_mJ_per_K2_per_mol_of_formula_units": 13, "states_of_both_spins_at_fermi_level_per_eV_per_atom": 0.63, "plasma_energy_eV": 2.8, "root_mean_square_fermi_speed_1e6_m_per_s": 0.26, "coupling_weighted_logarithmic_mean_phonon_energy_meV": 17, "coupling_weighted_root_mean_square_phonon_energy_meV": 20, "lambda_times_mean_square_phonon_energy_meV2": 99, "phonon_energy_below_which_half_of_lambda_lies_meV": 18, "highest_phonon_energy_meV": 35}, "ground_state": {"method": "r²SCAN", "program": "our DFT code", "energy_above_hull_meV_per_atom": 5, "magnetic_order_without_4f_moments": "none"}, "notes_on_the_results": {"notes": ["The density of states is averaged over much less than 0.1 eV, and a mean over that range differs from it."]}, "run_times": {"this_property": ["Our DFT code, r²SCAN single point, 2 runs (14 atoms): 16 s (48 k-points) and 52 s (448 k-points) on 4 vCPUs (Intel Xeon).", "Our DFT code, r²SCAN relaxation (14 atoms, 192 k-points, 2 steps): 12 s on 16 vCPUs (Intel Xeon).", "Our DFT code, r²SCAN DFPT electron–phonon coupling with its ground state, Boltzmann resistivity and Eliashberg equations (14 atoms, 216 k-points, 8-point q-mesh, 4,096-point fine k- and q-mesh): 87 min on 60 vCPUs (Intel Xeon).", "Together these used 87 vCPU-hours."]}}